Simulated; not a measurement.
{"series": "Ions by the loss of X from CrX4, in the gas", "what_changes": "the ligand X", "about": "These values are gathered from the members' own records, and the series may have further members that aren't given here. A pair of members is compared in the methods that have both. The methods disagree on it if two put it in opposite orders, each by more than any stated margin, and it's otherwise too close to tell if one is within that margin. Signs are counted likewise. A percentage is null where the mean size is within the margin. Agreement between methods doesn't show that they're right.", "quantities": [{"quantity": "the threshold at 0 K of dissociative attachment, with the electron on what is lost, in eV", "methods_and_checks": ["A threshold is the least energy that an electron has to bring for the parts at rest, with no barrier or resonance calculated, and a negative one means that the step gives out energy. Single points in PySCF, in a triple-zeta basis with diffuse functions (quadruple zeta for CCSD(T)), on ωB97X-D3(BJ) structures, with a shared spin–orbit shift and, unless the value is vertical, zero-point energy. A member may never have been made. Each ion has the lowest form that any start reached. Other isomers weren't searched for, and may lie lower. Thresholds of attachment aren't checked against measurements."], "members": [{"member": "e⁻ + CrF4 → CrF3 + F⁻ (X = F)", "ωB97M-V": 0.37, "PBE0-D3(BJ)": 0.45, "r²SCAN-D4": 1.07, "B2GP-PLYP-D3(BJ)": 0.43, "CCSD(T)": 0.45}, {"member": "e⁻ + CrCl4 → CrCl3 + Cl⁻ (X = Cl)", "note": "ωB97M-V is 0.37 eV from CCSD(T) for this value, so the main value is unsure. CCSD(T) is unsure, since its triples move it by 0.77 eV for this value.", "ωB97M-V": -1.32, "PBE0-D3(BJ)": -1.11, "r²SCAN-D4": -0.59, "B2GP-PLYP-D3(BJ)": -0.72, "CCSD(T)": -0.95}, {"member": "e⁻ + CrBr4 → CrBr3 + Br⁻ (X = Br)", "note": "ωB97M-V is 0.41 eV from CCSD(T) for this value, so the main value is unsure. CCSD(T) is unsure, since its triples move it by 0.79 eV for this value. Its own record has more doubts.", "ωB97M-V": -1.63, "PBE0-D3(BJ)": -1.39, "r²SCAN-D4": -0.91, "B2GP-PLYP-D3(BJ)": -0.89, "CCSD(T)": -1.22}], "agreement": {"margin": 0.05, "all methods": {"on_each_member's_sign": {"agree": 3, "disagree": 0}, "on_each_pair's_order": {"agree": 3, "disagree": 0}}, "PBE0-D3(BJ) against ωB97M-V": {"on_each_member's_sign": {"agree": 3, "disagree": 0}, "on_each_pair's_order": {"agree": 3, "disagree": 0}, "mean_difference": 0.177, "mean_absolute_difference_as_percent_of_the_mean_size": 16.0, "mean_absolute_difference_in_changes_between_members_as_percent_of_their_mean_size": 8.0}, "r²SCAN-D4 against ωB97M-V": {"on_each_member's_sign": {"agree": 3, "disagree": 0}, "on_each_pair's_order": {"agree": 3, "disagree": 0}, "mean_difference": 0.717, "mean_absolute_difference_as_percent_of_the_mean_size": 64.8, "mean_absolute_difference_in_changes_between_members_as_percent_of_their_mean_size": 1.5}, "B2GP-PLYP-D3(BJ) against ωB97M-V": {"on_each_member's_sign": {"agree": 3, "disagree": 0}, "on_each_pair's_order": {"agree": 3, "disagree": 0}, "mean_difference": 0.467, "mean_absolute_difference_as_percent_of_the_mean_size": 42.2, "mean_absolute_difference_in_changes_between_members_as_percent_of_their_mean_size": 34.0}, "CCSD(T) against ωB97M-V": {"on_each_member's_sign": {"agree": 3, "disagree": 0}, "on_each_pair's_order": {"agree": 3, "disagree": 0}, "mean_difference": 0.287, "mean_absolute_difference_as_percent_of_the_mean_size": 25.9, "mean_absolute_difference_in_changes_between_members_as_percent_of_their_mean_size": 16.5}}}, {"quantity": "the threshold at 0 K of dissociative ionisation, in eV", "methods_and_checks": ["A threshold is the least energy that an electron has to bring for the parts at rest, with no barrier or resonance calculated, and a negative one means that the step gives out energy. Single points in PySCF, in a triple-zeta basis with diffuse functions (quadruple zeta for CCSD(T)), on ωB97X-D3(BJ) structures, with a shared spin–orbit shift and, unless the value is vertical, zero-point energy. A member may never have been made. Each ion has the lowest form that any start reached. Other isomers weren't searched for, and may lie lower. The check that follows covers only the members that are marked as within it. On 16 measured thresholds of dissociative ionisation (of halomethanes, three hydrides and three carbonyls), ωB97M-V is off by a mean of 0.25 eV (2.1%), which passes the limit of 3% that was set beforehand, as do its trends."], "members": [{"member": "e⁻ + CrF4 → CrF3⁺ + F + 2 e⁻ (X = F)", "ωB97M-V": 15.14, "PBE0-D3(BJ)": 15.08, "r²SCAN-D4": 15.2, "B2GP-PLYP-D3(BJ)": 15.11, "CCSD(T)": 15.28}, {"member": "e⁻ + CrCl4 → CrCl3⁺ + Cl + 2 e⁻ (X = Cl)", "note": "In the reference determinant of B2GP-PLYP-D3(BJ), CrCl3⁺ is a mixture of spins (⟨S²⟩ is 2.20, against 2.00 for a pure triplet), which makes B2GP-PLYP-D3(BJ) less sure.", "ωB97M-V": 12.72, "PBE0-D3(BJ)": 12.65, "r²SCAN-D4": 12.73, "B2GP-PLYP-D3(BJ)": 12.65, "CCSD(T)": 12.62}, {"member": "e⁻ + CrBr4 → CrBr3⁺ + Br + 2 e⁻ (X = Br)", "note": "The methods disagree on the spin of CrBr3⁺: the singlet is lower in B2GP-PLYP-D3(BJ), by up to 0.56 eV. The relaxed CrBr3⁺ is taken as the triplet in every method. The double hybrid lies 0.74 eV outside the other functionals' range for this value. Either side may be wrong, as where one determinant describes a species badly. Its own record has more doubts.", "ωB97M-V": 11.62, "PBE0-D3(BJ)": 11.6, "r²SCAN-D4": 11.69, "B2GP-PLYP-D3(BJ)": 12.43, "CCSD(T)": 11.64}], "agreement": {"margin": 0.05, "all methods": {"on_each_member's_sign": {"agree": 3, "disagree": 0}, "on_each_pair's_order": {"agree": 3, "disagree": 0}}, "PBE0-D3(BJ) against ωB97M-V": {"on_each_member's_sign": {"agree": 3, "disagree": 0}, "on_each_pair's_order": {"agree": 3, "disagree": 0}, "mean_difference": -0.05, "mean_absolute_difference_as_percent_of_the_mean_size": 0.4, "mean_absolute_difference_in_changes_between_members_as_percent_of_their_mean_size": 1.4}, "r²SCAN-D4 against ωB97M-V": {"on_each_member's_sign": {"agree": 3, "disagree": 0}, "on_each_pair's_order": {"agree": 3, "disagree": 0}, "mean_difference": 0.0467, "mean_absolute_difference_as_percent_of_the_mean_size": 0.4, "mean_absolute_difference_in_changes_between_members_as_percent_of_their_mean_size": 1.7}, "B2GP-PLYP-D3(BJ) against ωB97M-V": {"on_each_member's_sign": {"agree": 3, "disagree": 0}, "on_each_pair's_order": {"agree": 3, "disagree": 0}, "mean_difference": 0.237, "mean_absolute_difference_as_percent_of_the_mean_size": 2.3, "mean_absolute_difference_in_changes_between_members_as_percent_of_their_mean_size": 25.0}, "CCSD(T) against ωB97M-V": {"on_each_member's_sign": {"agree": 3, "disagree": 0}, "on_each_pair's_order": {"agree": 3, "disagree": 0}, "mean_difference": 0.02, "mean_absolute_difference_as_percent_of_the_mean_size": 0.7, "mean_absolute_difference_in_changes_between_members_as_percent_of_their_mean_size": 6.8}}}, {"quantity": "the threshold at 0 K of dissociative attachment, with the electron on what remains, in eV", "methods_and_checks": ["A threshold is the least energy that an electron has to bring for the parts at rest, with no barrier or resonance calculated, and a negative one means that the step gives out energy. Single points in PySCF, in a triple-zeta basis with diffuse functions (quadruple zeta for CCSD(T)), on ωB97X-D3(BJ) structures, with a shared spin–orbit shift and, unless the value is vertical, zero-point energy. A member may never have been made. Each ion has the lowest form that any start reached. Other isomers weren't searched for, and may lie lower. Thresholds of attachment aren't checked against measurements."], "members": [{"member": "e⁻ + CrF4 → CrF3⁻ + F (X = F)", "note": "CCSD(T) is unsure, since its triples move it by 1.01 eV for this value.", "ωB97M-V": 1.26, "PBE0-D3(BJ)": 1.41, "r²SCAN-D4": 2.32, "B2GP-PLYP-D3(BJ)": 1.28, "CCSD(T)": 1.38}, {"member": "e⁻ + CrCl4 → CrCl3⁻ + Cl (X = Cl)", "note": "ωB97M-V is 0.45 eV from CCSD(T) for this value, so the main value is unsure. CCSD(T) is unsure, since its triples move it by 1.37 eV for this value.", "ωB97M-V": -1.58, "PBE0-D3(BJ)": -1.19, "r²SCAN-D4": -0.31, "B2GP-PLYP-D3(BJ)": -0.95, "CCSD(T)": -1.13}, {"member": "e⁻ + CrBr4 → CrBr3⁻ + Br (X = Br)", "note": "ωB97M-V is 0.62 eV from CCSD(T) for this value, so the main value is unsure. CCSD(T) is unsure, since its triples move it by 1.42 eV for this value. Its own record has more doubts.", "ωB97M-V": -2.45, "PBE0-D3(BJ)": -1.9, "r²SCAN-D4": -1.02, "B2GP-PLYP-D3(BJ)": -1.48, "CCSD(T)": -1.83}], "agreement": {"margin": 0.05, "all methods": {"on_each_member's_sign": {"agree": 3, "disagree": 0}, "on_each_pair's_order": {"agree": 3, "disagree": 0}}, "PBE0-D3(BJ) against ωB97M-V": {"on_each_member's_sign": {"agree": 3, "disagree": 0}, "on_each_pair's_order": {"agree": 3, "disagree": 0}, "mean_difference": 0.363, "mean_absolute_difference_as_percent_of_the_mean_size": 20.6, "mean_absolute_difference_in_changes_between_members_as_percent_of_their_mean_size": 10.8}, "r²SCAN-D4 against ωB97M-V": {"on_each_member's_sign": {"agree": 3, "disagree": 0}, "on_each_pair's_order": {"agree": 3, "disagree": 0}, "mean_difference": 1.25, "mean_absolute_difference_as_percent_of_the_mean_size": 71.1, "mean_absolute_difference_in_changes_between_members_as_percent_of_their_mean_size": 10.0}, "B2GP-PLYP-D3(BJ) against ωB97M-V": {"on_each_member's_sign": {"agree": 3, "disagree": 0}, "on_each_pair's_order": {"agree": 3, "disagree": 0}, "mean_difference": 0.54, "mean_absolute_difference_as_percent_of_the_mean_size": 30.6, "mean_absolute_difference_in_changes_between_members_as_percent_of_their_mean_size": 25.6}, "CCSD(T) against ωB97M-V": {"on_each_member's_sign": {"agree": 3, "disagree": 0}, "on_each_pair's_order": {"agree": 3, "disagree": 0}, "mean_difference": 0.397, "mean_absolute_difference_as_percent_of_the_mean_size": 22.5, "mean_absolute_difference_in_changes_between_members_as_percent_of_their_mean_size": 13.5}}}]}